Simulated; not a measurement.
{"fragment": "SiH4", "formula": "SiH4", "covered_by": "acac*, 3 in the cell, or 1.8 a nm²", "abbreviations": {"acac": "acetylacetonate, C5H7O2"}, "face": "Mo(321)", "about": "Part of a network of reactions for the thermal atomic layer deposition of Mo on itself. The slab was cut from the crystal at rev-vdW-DF2's lattice (a = 3.149 Å), and is 8.2 Å thick, with its lowest 45% of atoms held. It has narrow (110) terraces, between close-packed steps. In rev-vdW-DF2's tests of this slab with Cl, CO and an adatom, a finer k-mesh than the energies' moved an energy of adsorption by up to 0.02 eV (0.9%), a wider cell (where the site was the same) by 0.010 eV (0.5%), and more held layers by 0.007 eV (0.4%), where the percentages are of those energies' mean size.", "method": "Plane-wave PAW DFT in our DFT code. rev-vdW-DF2 made the structures and vibrations, from starts that learned potentials proposed, and r²SCAN+rVV10, optB88-vdW and RPBE are single points on those structures. optB88-vdW is close kin to rev-vdW-DF2, so their agreement shows little. RPBE has no dispersion, so it binds large fragments too weakly, to the slab and to each other. A star marks what is adsorbed. Energies are electronic, with no zero-point energy unless they say so. PET-MAD ran with D3 dispersion. The slab is Mo99, with its lowest 45 atoms held, in a cell of 1.67 nm² by 27.5 Å, with a dipole correction. Its k-mesh is 2×2 shifted for structures and 2×2 shifted for energies, which are extrapolated from a Gaussian smearing of 0.2 eV. Each energy had a search for lower electronic states. rev-vdW-DF2's also tested for a magnet, and the other methods have spin only where it found one. In a bond or a structure the slab's atoms are marked (s) and the layer's (l), and z is from the slab's highest atom under the layer alone. Atoms count as bonded within 1.22 times the sum of their covalent radii plus 0.1 Å, and hollows of different stacking aren't told apart. Wavenumbers are with the slab held still, so by the reduced mass the stretch of a bond to one of its atoms is too low, by up to about half where that atom is much the lighter. The layer is held still too, so the stretch of a heavy atom's bond to one of its light atoms can be several times too low. The layer's copies are spectators, and whatever the equation names is added to them. Every structure has that same count, which stay whole on the slab but are arranged anew, and its energy is taken against the layer alone, as its own search arranged it, which needn't be the lowest way. What is added can squeeze the spectators into the rest of a small cell, which can cost more than on a wide face at this coverage. Only a metal atom that is added, bare or in a complex, may bond to spectators, and not if one of its ligands is their like. Any other bond to one counts as another species, and so as another step. Whether such a layer would form, or last at a process's temperature, isn't tested here.", "the_layer_alone_in_rev-vdW-DF2": {"copies_by_their_bonds": {"C to 1 Mo; C to 2 Mo (×2); O to 2 Mo (×2)": 2, "O to 2 Mo (×2)": 1}}, "known_errors": ["Against 9 binding energies of H, O and small molecules on Ru, Rh and Ir, derived from measurements, the mean absolute error was 0.33 eV (29% of the mean size) in rev-vdW-DF2, 0.49 (43%) in r²SCAN+rVV10, 0.33 (29%) in optB88-vdW and 0.29 (25%) in RPBE. In rev-vdW-DF2, all of them were too strong. RPBE's error is mostly that of NH₃ and two alkanes, which it binds too weakly or not at all. In rev-vdW-DF2, 7 differences between them of over 0.2 eV (0.61 on average) were 25% off, and 100% had the right sign. So rev-vdW-DF2 missed our pass mark (0.2 eV and 25%, with differences under 50% off and 85% right in sign). Trends between faces are barely tested. No measured case had a halogen, a precursor or a large ligand, or was on Mo or a compound.", "That check is of clean faces. Among spectators only two values were checked, water's binding among O on Ru and CO's barrier to burning among O on Rh (with 0.44 of a layer, against the measured 0.5), and the mean absolute error was 0.18 eV (20% of the mean size) in rev-vdW-DF2, 0.33 (37%) in r²SCAN+rVV10, 0.18 (21%) in optB88-vdW and 0.27 (30%) in RPBE. These are too few for a pass.", "A lower arrangement may exist. A fragment that is no step's reactant has seldom had such a start.", "Of 161 random states and tops on covered faces, a search twice as long from another seed found one lower by over 0.1 eV for 29 (18%), by 1.12 eV at most, and only a higher one for 25. It found one for 1 of the 2 that had none.", "In 14 random cases with no spin in the narrower cells, VASP's r²SCAN+rVV10 gave the saddles' heights over their two ends within 0.008 eV of this program's on average (1.0% of their mean size), and 0.04 eV at worst."], "search": "The learned potential PET-MAD relaxed 56 starts, and then 32 changes to the lowest. The starts brought the free molecule down onto the layer or into a hole in it, or took its poses from the clean face, so a lower form may lie behind a barrier. Some were set aside, as it broke up (37 starts). Another learned potential relaxed the lowest again. DFT relaxed 4 of the proposed structures. The given state is from one that was taken from the path of a step.", "reaction": "SiH4(g) → SiH4*", "its_energy_eV": {"covered": {"rev-vdW-DF2": -1.7, "r²SCAN+rVV10": -1.99, "optB88-vdW": -1.49, "RPBE": -0.74, "range": "1.25 eV, 84% of their mean size (0.50 eV without RPBE)", "signs": "agree"}}, "entrance": "PET-MAD pressed the molecule through the layer onto the slab and lifted it off in several ways, and DFT relaxed only the highest point of the lowest one or two, with the height of its centre held and springs that keep its bonds from stretching far, which can raise it. A point whose layer then moved by over 0.8 Å is passed over, so the easiest way in may be lower. It lay 6.5 Å from the slab, and at -0.08 eV against the free molecule in rev-vdW-DF2. So no clear barrier over the gas was seen, but the potential may hide one further in.", "in_rev-vdW-DF2": {"bonded": "Si to 5 Mo; H to 3 Mo; H to 1 Mo (×2)", "bonds_to_the_slab_Å": {"Si1–Mo(s)": [2.57, 2.84, 2.9, 3.04, 3.1], "H2–Mo(s)": [1.8, 1.85, 1.92], "H4–Mo(s)": [1.95], "H5–Mo(s)": [1.98]}, "own_bonds_Å": {"Si1–H2": 1.86, "Si1–H3": 1.51, "Si1–H4": 1.66, "Si1–H5": 1.66}, "bader_charge_e": -0.92, "bader_charges_e": {"Si1": 1.39, "H2": -0.49, "H3": -0.64, "H4": -0.61, "H5": -0.57}, "work_function_eV": {"the_layer_alone": 3.55, "with_it": 3.6}, "wavenumbers_cm-1": "138 153 263 466 491 582 669 756 1104 1141 1230 1278 1324 1624 2056", "to_the_nearest_spectators_Å": ["H3–H(l) 2.34", "H5–H(l) 2.53", "H5–O(l) 3.72"], "structure_Å": "Si1 0.00 0.00 0.86; H2 0.75 0.67 -0.71; H3 -0.66 -0.22 2.19; H4 1.56 -0.28 1.33; H5 0.23 1.64 1.01; Mo(s) -0.30 -0.66 -1.61; Mo(s) 0.01 2.37 -0.82; Mo(s) -2.35 1.02 -0.89; Mo(s) -0.13 -2.87 -0.15; Mo(s) 2.30 -1.35 -0.12; Mo(s) 2.24 0.76 -1.71; H(l) -2.88 0.54 2.28; H(l) 0.74 3.55 2.59; O(l) -0.99 5.12 1.54"}, "notes": ["On the clean face it relaxed to SiH2* + 2 H*.", "Some of the clean face's values are from a cell of another width."], "doubts": ["Some of these results are doubtful; see the notes after them."], "notes_on_the_results": {"doubts": ["In rev-vdW-DF2 2 of 4 starts of SiH4* didn't stay as they were. The lowest of those became SiH3* + H*, 0.51 eV below the given state, which may be short-lived.", "On PET-MAD 37 of 56 starts of SiH4* broke up, so it may split where it reaches the slab, as most of those starts put it in a ready hole in the layer. Its state is only the lowest that stayed whole."]}, "run_times": ["a search for a fragment's layers with the learned potential PET-MAD (225 atoms): 10,186 s on 16 vCPUs (AMD EPYC).", "anneals by molecular dynamics, and relaxations with a learned potential, and not DFT (141 atoms): 88 s on one shared H100.", "relaxations with a learned potential, and not DFT, 2 runs (141 to 146 atoms): 3 s each on one shared H100.", "rev-vdW-DF2 relaxation of a slab in our DFT code, 8 runs (141 to 146 atoms): 270 to 984 s each on 16 vCPUs (AMD EPYC, Intel Xeon).", "rev-vdW-DF2 single point on a slab in our DFT code, with a search for lower electronic states, 6 runs (141 to 146 atoms): 96 to 1,727 s each on 16 vCPUs (AMD EPYC, Intel Xeon).", "a search for a fragment's poses with the learned potential PET-MAD (104 atoms): 295 s on 16 vCPUs (Intel Xeon).", "a search for a fragment's poses among spectators with the learned potential PET-MAD (146 atoms): 1,041 s on 16 vCPUs (AMD EPYC).", "r²SCAN+rVV10 single point on a slab in our DFT code, with a search for lower electronic states, 4 runs (141 to 146 atoms): 322 to 381 s each on 16 vCPUs (AMD EPYC).", "optB88-vdW single point on a slab in our DFT code, with a search for lower electronic states, 4 runs (141 to 146 atoms): 102 to 267 s each on 16 vCPUs (AMD EPYC, Intel Xeon).", "RPBE single point on a slab in our DFT code, with a search for lower electronic states, 4 runs (141 to 146 atoms): 60 to 75 s each on 16 vCPUs (AMD EPYC).", "rev-vdW-DF2 force constants of an adsorbate by finite differences in our DFT code (146 atoms): 2,916 s on 16 vCPUs (Intel Xeon).", "rev-vdW-DF2 relaxation with a molecule's height held in our DFT code, with the learned potential PET-MAD choosing the steps, 2 runs (146 atoms): 285 to 386 s each on 16 vCPUs (Intel Xeon)."]}